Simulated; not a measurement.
{"formula": "Al7C3N3", "space_group": "P6_3mc", "property": "core-level shift in X-ray photoemission", "of": {"line": "C 1s", "reference": "graphite, in space group 194"}, "method": {"name": "r²SCAN without spin–orbit coupling, with a core electron lifted to the Fermi level on one atom in a supercell of 234 atoms, and the valence electrons relaxed (ΔSCF). Our own script subtracts the reference crystal's result", "program": "VASP 6.6.1", "known_error": "In our tests on 43 lines of metals it missed the measured shifts by 0.3 eV on average, and Pd's and Pt's in intermetallics were about 0.6 too high."}, "notes": ["The sites of C are numbered as the structure lists them, and a value without a site is the mean over its atoms.", "A positive shift is a higher binding energy than the reference's. The initial-state part is from the level's depth in the ground state, and the screening part is positive where the hole is screened less well than in the reference. Satellites, vibrations and surfaces are left out.", "The level's depth is from the crystal's own cell, and the screening part from two runs of the supercell with the same settings, with the hole and without. There the hole's atom is a species of its own, and the others may have softer PAW files.", "The reference was calculated at its measured structure."], "structure": {"cell": {"a": 3.232, "c": 31.858}, "sites": [["Al", "2a", 0, 0, 0], ["Al", "2a", 0, 0, 0.1302], ["Al", "2a", 0, 0, 0.2807], ["Al", "2b", "1/3", "2/3", 0.0726], ["Al", "2b", "1/3", "2/3", 0.2019], ["Al", "2b", "1/3", "2/3", 0.3589], ["Al", "2b", "1/3", "2/3", 0.9206], ["C", "2a", 0, 0, 0.0601], ["C", "2a", 0, 0, 0.3888], ["C", "2b", "1/3", "2/3", 0.1409], ["N", "2a", 0, 0, 0.2231], ["N", "2b", "1/3", "2/3", 0.3012], ["N", "2b", "1/3", "2/3", 0.9773]], "relaxed_in": "r²SCAN", "starting_structure": "a measured one from the Crystallography Open Database"}, "values": {"binding_energy_from_the_fermi_level_eV": 281.58, "binding_energy_shift_eV": -2.82, "initial_state_part_eV": -2.13, "screening_part_eV": -0.68, "binding_energy_from_the_fermi_level_by_site_eV": {"C1": 280.32, "C2": 284.15, "C3": 280.28}, "binding_energy_shift_by_site_eV": {"C1": -4.08, "C2": -0.25, "C3": -4.12}, "initial_state_part_by_site_eV": {"C1": -3.44, "C2": 0.59, "C3": -3.54}, "screening_part_by_site_eV": {"C1": -0.63, "C2": -0.84, "C3": -0.59}, "counted_from": "the Fermi level", "reference_counted_from": "the Fermi level"}, "ground_state": {"method": "r²SCAN", "program": "our DFT code", "energy_above_hull_meV_per_atom": 110, "magnetic_order": "none"}, "run_times": {"this_property": ["VASP, r²SCAN ground state with its core levels, 2 runs: 23 s (4 atoms, 7,290 k-points) and 3.4 min (26 atoms, 450 k-points) on 16 vCPUs.", "VASP, r²SCAN ΔSCF core-level binding energy from a ground state and a core-hole run, 4 runs: from 6.3 min (96 atoms, 48 k-points) to 55 min (234 atoms, 16 k-points) on 16 vCPUs, summing to 2.7 h.", "Together these used 45 vCPU-hours.", "Its runs, timed or not, include those on its reference."]}}